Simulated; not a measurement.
{"material": "amorphous Hf₆₁Zr₂₁La₁₈ oxide", "nominal_atomic_percent": {"Hf": 20.96, "La": 6.19, "O": 65.64, "Zr": 7.22}, "how_its_cells_were_made": "The learned potential PET-MAD-S 1.6 cooled 6 melts of about 99 atoms (starting temperature 4300 to 4500 K) at 94 to 99 K/ps, with its pressure corrected to DFT's, to 45% of their starting temperature, and then to 300 K in a few ps. VASP, in r²SCAN+rVV10 without spin, then relaxed each glass's atoms and volume at 0 K. Springs kept the hot anions from pairing. So fast a quench leaves more disorder than a real glass has, and the composition may really crystallise or unmix.", "cell": "Number 3 of 6. One cell's values scatter about the glass's.", "atoms_in_the_cell": {"Hf": 21, "La": 6, "O": 67, "Zr": 8}, "structure": {"method": "A learned potential's quench, last relaxed in r²SCAN+rVV10 by our DFT code.", "cubic_cell_side_angstrom": 10.987, "positions_angstrom": {"Hf": [[4.14, 8.21, 8.38], [2.39, 10.5, 9.88], [3.72, 2.84, 0.1], [8.72, 10.77, 10.76], [9.87, 1.58, 2.24], [9.66, 3.63, 10.56], [10.09, 8.37, 5.93], [6.54, 4.55, 10.25], [2.32, 1.49, 2.58], [10.54, 4.47, 4.18], [10.37, 8.76, 9.19], [7.63, 1.94, 4.62], [4.06, 1.28, 7.84], [3.55, 4.88, 8.02], [4.6, 6.99, 5.37], [1.36, 4.37, 1.5], [4.89, 3.63, 4.79], [7.21, 6.79, 7.47], [3.78, 9.69, 1.71], [0.44, 9.71, 1.4], [4.59, 10.94, 4.57]], "La": [[7.14, 8.9, 3.61], [6.37, 8.04, 10.95], [9.71, 6.76, 1.27], [7.32, 10.29, 7.19], [10.51, 1.33, 7.77], [7.18, 4.87, 2.64]], "O": [[2.99, 4.23, 9.95], [8.52, 5.27, 7.3], [8.76, 8.14, 7.52], [3.59, 6.62, 9.43], [4.85, 7.99, 1.91], [4.01, 9.29, 10.65], [4.11, 1.28, 1.54], [3.58, 1.29, 9.82], [2.78, 2.9, 7.4], [6.09, 1.12, 8.21], [6.08, 2.65, 3.31], [1.2, 3.13, 3.56], [1.86, 8.68, 8.87], [0.79, 0.93, 5.83], [0.99, 8.87, 5.21], [7.94, 1.11, 2.7], [0.23, 3.77, 6.03], [8.32, 1.66, 6.58], [0.14, 10.38, 10.34], [1.65, 0.44, 8.24], [0.4, 7.99, 0.03], [7.9, 3.29, 9.33], [3.24, 8.16, 6.58], [5.61, 5.63, 0.79], [2.33, 6.17, 0.92], [3.42, 4.07, 1.93], [8.78, 9.5, 5.12], [3.8, 10.22, 8.19], [3.5, 2.2, 4.24], [0.51, 0.54, 2.66], [3.02, 10.73, 3.38], [3.15, 6.81, 3.87], [6.83, 10.83, 0.25], [5.27, 5.49, 3.78], [6.57, 0.25, 5.04], [9.54, 10.47, 1.57], [4.91, 9.02, 4.78], [3.73, 4.89, 5.87], [10.36, 3.51, 1.67], [5.53, 10.52, 2.65], [2.17, 10.77, 0.88], [5.81, 2.91, 0.39], [8.28, 4.82, 0.42], [9.07, 5.54, 3.45], [10.65, 6.79, 8.83], [3.33, 0.37, 6.09], [10.61, 8.3, 2.76], [2.1, 8.63, 2.23], [9.42, 2.7, 4.0], [0.22, 5.08, 10.88], [1.64, 5.53, 8.02], [6.95, 6.31, 9.44], [6.14, 8.6, 8.37], [6.68, 7.26, 5.51], [6.94, 3.71, 5.44], [0.68, 5.67, 2.96], [5.13, 2.38, 6.36], [9.0, 10.77, 8.76], [10.69, 6.38, 5.55], [7.59, 7.41, 1.91], [5.41, 3.98, 8.61], [10.5, 3.55, 8.72], [1.78, 2.47, 0.83], [8.77, 8.7, 10.49], [10.9, 9.59, 7.34], [5.03, 6.45, 7.34], [9.38, 1.72, 0.17]], "Zr": [[6.15, 1.24, 1.6], [10.6, 5.21, 7.48], [1.58, 6.51, 9.94], [1.29, 7.54, 3.72], [4.02, 6.11, 2.04], [6.9, 2.88, 7.52], [1.86, 2.51, 5.61], [1.95, 9.89, 6.81]]}}, "density": {"method": "The volume that VASP's r²SCAN+rVV10 gave after the learned potential's quench.", "known_error": "It was 4% from the measured density (root mean square) in 45 oxide glasses and dense films.", "g_per_cm3": 7.99}, "thermal_conductivity": {"method": "Calculated by the harmonic theory of Allen and Feldman, in r²SCAN+rVV10 without spin, by our plane-wave PAW DFT code. That relaxed the cell's atoms again at its volume, to 0.003 eV/Å, and found its force constants by perturbation theory, at 500 eV and Γ. They were interpolated to 4×4×4 wavevectors, with the long-ranged forces of the Born charges. A mode's diffusivity sums its couplings to the others by the heat flux, and we gave that sum's delta function a Gaussian's standard deviation of 1.1 meV, which is four spacings of the lower half of the modes. The modes have Bose–Einstein statistics, and the structure is frozen at every temperature. Anharmonicity, the long free paths of sound waves, any electrons' heat and a film's interfaces are left out.", "known_error": "It usually reads low, and it failed its check on films. For about 55 bulk oxide glasses at room temperature, it gave a median 0.8 of the measured value, and 0.65 to 1.1 for eight in ten. About a quarter of those were measured as diffusivities, which we multiplied by our own heat capacities. For 19 oxide and nitride films the median was 0.8 too, but that range was 0.5 to 1.6, and it predicted the changes between one laboratory's films no better than assuming none. In–Zn and In–Ga–Zn oxides read 0.45 to 0.75, and no oxide of Hf or Zr could be checked. Other temperatures are nearly unchecked, and the cold values can be much lower still, as Si₃N₄'s was at 100 K.", "at_300_k_w_per_m_k": 0.822, "along_x_y_and_z_at_300_k_w_per_m_k": [0.816, 0.804, 0.846], "by_temperature_w_per_m_k": {"100 K": 0.406, "150 K": 0.561, "200 K": 0.678, "250 K": 0.762, "300 K": 0.822, "400 K": 0.895, "500 K": 0.936, "600 K": 0.96}}, "dielectric_response": {"method": "Perturbation theory in r²SCAN+rVV10 by our DFT code, on a shifted 2×2×2 mesh, with the ions' part from the harmonic modes at Γ. One soft mode can dominate that part in a cell.", "known_error": "These weren't themselves checked against measurements. In 356 oxide cells both constants were a median 2% above those of a method in VASP, whose static constant erred by about 25% against measured oxides. That one was 1.6 to 1.8 times too high for five of nine films with much La or Zr, and only 0.4 to 0.6 of the four highest measured constants, those of Nb₂O₅, SrTa₂O₆, LaLuO₃ and a bismuth borate.", "electronic_dielectric_constant": 4.42, "static_dielectric_constant": 24.7, "mean_born_charges_e": {"Hf": 4.89, "La": 4.3, "O": -2.53, "Zr": 5.16}}, "run_times": ["r²SCAN+rVV10 relaxation, perturbation theory with a field and Allen–Feldman sums in our DFT code (102 atoms): 904 s on 16 vCPUs (AMD EPYC)."]}